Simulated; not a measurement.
{"formula": "Ca8Cu3In4N5", "space_group": "Immm", "property": "electric field gradients and quadrupole couplings", "method": {"name": "r²SCAN", "program": "dft", "known_error": "In our tests on 74 crystals, 83 quadrupole couplings of various elements lay typically 10% from the measured ones, and within 25% four times in five, though small ones can be far off."}, "notes": ["The gradients are for atoms at rest. Vzz is the tensor's principal value of largest size. A coupling is the size of eQVzz/h, for the isotope's tabulated quadrupole moment Q (Stone, IAEA, INDC(NDS)-0833, 2021). A site's number counts its element's sites in the structure's order.", "Spin–orbit coupling is left out, which can move the gradients at and beside In. In our tests it moved some heavy elements' by next to nothing, and Bi's in Bi₂Se₃ by over half."], "caution": "Some of these results are doubtful; see the notes after them.", "values": {"sites": {"Ca1": {"Vzz_1e21_V_per_m2": 0.68, "asymmetry": 0.06, "isotope": "43Ca", "quadrupole_coupling_size_MHz": 0.676, "highest_NQR_line_MHz": 0.145}, "Ca2": {"Vzz_1e21_V_per_m2": 4.28, "asymmetry": 0.48, "isotope": "43Ca", "quadrupole_coupling_size_MHz": 4.22, "highest_NQR_line_MHz": 0.883}, "Cu1": {"Vzz_1e21_V_per_m2": -11.6, "asymmetry": 0.11, "Vzz_axis": "along a (towards a neighbouring N)", "isotope": "63Cu", "quadrupole_coupling_size_MHz": 61.8, "highest_NQR_line_MHz": 31.0}, "Cu2": {"Vzz_1e21_V_per_m2": -13.0, "asymmetry": 0.19, "Vzz_axis": "along b (towards a neighbouring N)", "isotope": "63Cu", "quadrupole_coupling_size_MHz": 69.2, "highest_NQR_line_MHz": 34.8}, "In1": {"Vzz_1e21_V_per_m2": -8.91, "asymmetry": 0.83, "isotope": "115In", "quadrupole_coupling_size_MHz": 166, "highest_NQR_line_MHz": 26.1}, "In2": {"Vzz_1e21_V_per_m2": 8.95, "asymmetry": 0.14, "isotope": "115In", "quadrupole_coupling_size_MHz": 167, "highest_NQR_line_MHz": 27.8}, "N1": {"Vzz_1e21_V_per_m2": 2.52, "asymmetry": 0.54, "isotope": "14N", "quadrupole_coupling_size_MHz": 1.24, "highest_NQR_line_MHz": 1.1}, "N2": {"Vzz_1e21_V_per_m2": 2.03, "asymmetry": 0.45, "isotope": "14N", "quadrupole_coupling_size_MHz": 1.0, "highest_NQR_line_MHz": 0.866}}}, "structure": {"cell": {"a": 3.618, "b": 12.151, "c": 17.74}, "sites": [["Ca", "8l", 0, 0.3467, 0.2126], ["Ca", "8l", 0, 0.3527, 0.4003], ["Cu", "2a", 0, 0, 0], ["Cu", "4i", 0, 0, 0.194], ["In", "4g", 0, 0.3378, 0], ["In", "4i", 0, 0, 0.4113], ["N", "2b", 0, 0.5, 0.5], ["N", "8l", 0, 0.154, 0.1941]], "relaxed_in": "r²SCAN", "starting_structure": "a calculated one from the Open Quantum Materials Database"}, "ground_state": {"method": "r²SCAN", "program": "dft", "energy_above_hull_meV_per_atom": 0, "magnetic_order": "none"}, "notes_on_the_results": {"notes": ["By Löwdin's projections, Cu1's d orbitals hold 9.58 electrons, and dxy + dx²−y² − (dxz + dyz)/2 − dz² is +0.29, with z along the axis of Vzz; Cu2's d orbitals hold 9.59 electrons, and dxy + dx²−y² − (dxz + dyz)/2 − dz² is +0.27, with z along the axis of Vzz. These counts move charge from anions to cations, so they compare only between sites with like neighbours, and to about 0.03 electron. A positive imbalance makes Vzz more positive, but uneven p orbitals, which aren't counted, often outweigh it.", "At Ca1, Ca2, In1, In2, N1 and N2, a coarser mesh of k-points may change the gradient by up to a quarter, or by 0.04 × 10²¹ V/m² where it is small.", "Where the asymmetry is near 1, Vzz's sign and axis say little."]}, "run_times": {"this_property": ["r²SCAN single point with electric field gradients, 2 runs (20 atoms): 17 s (216 k-points) and 18 s (540 k-points) on 16 vCPUs (AMD EPYC).", "r²SCAN single point (20 atoms, 216 k-points): 24 s on 16 vCPUs (AMD EPYC).", "Together these used 16 vCPU-minutes."]}}